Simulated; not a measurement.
{"formula": "ZnSe", "space_group": "P6_3mc", "property": "a calculation that gave no result", "of": {"calculation": "a search for hops in a learned potential", "settings": {"ion": "Se", "by": "interstitial"}}, "method": {"name": "a search for hops in a learned potential, for the crystal as relaxed in r²SCAN", "program": "UPET 0.3.1, and the DFT code"}, "notes": ["The remaining notes are on the crystal's structure and ground state.", "The gap in r²SCAN is typically 20 to 30% too narrow, by our tests."], "structure": {"cell": {"a": 4, "c": 6.57}, "sites": [["Zn", "2b", "1/3", "2/3", 0], ["Se", "2b", "1/3", "2/3", 0.374]], "relaxed_in": "r²SCAN", "starting_structure": "a measured one from the Crystallography Open Database"}, "ground_state": {"method": "r²SCAN", "program": "dft", "energy_above_hull_meV_per_atom": 0, "magnetic_order": "none"}, "notes_on_the_results": {"notes": ["No barrier is given for interstitial Se, since the learned potential PET-MAD lets the extra Se bond to another, as a neutral atom would and an ion wouldn't, so it may have missed the ion's own hops. So DFT had no sound path to calculate. The search ran in the learned potential PET-MAD, in a supercell of 48 atoms that repeats every 10.4 Å, with the crystal's lattice held. The interstitial and its saddles were then relaxed again in a cell of 192 atoms (17.3 Å), whose energies are given. The potential has no notion of charge. The interstitial can rest in several forms. Form A is a pair of Se atoms 2.40 Å apart that share one Se site. Form B, which is 0.22 eV higher, is a pair of Se atoms 2.32 Å apart that share one Se site. Form C, which is 0.33 eV higher, is at (0.00, 0.50, 0.15), with 1 Zn at 2.28 Å and 2 Se at 2.46 to 2.68 Å. Energies are counted from the interstitial's lowest form. The interstitial's lowest hops are one from form A to form A, of 1.89 Å along a, with its saddle at 0.17 eV; one from form B to form B, of 1.01 Å along a, at 0.25 eV; one from form A to form B, of 1.45 Å, at 0.26 eV; one from form B to form B, in which the interstitial only turns in place, 2 atoms moving by 1.08 and 0.92 Å, at 0.34 eV; one from form B to form C, in which 2 atoms move together, by 1.26 and 1.03 Å, at 0.46 eV. Of 17 candidate hops, 6 were followed to a saddle. As the potential relaxes them, without DFT, the hops that it followed to a saddle cross the crystal in all three directions at 0.47 eV. That figure doesn't count as a value. Every barrier, place, length and energy here, but the perfect crystal's, comes from structures that the learned potential relaxed and DFT didn't. In the supercell the potential has 0.47 eV for the saddle that limits its own easiest path, and on the same structures, with no atom moved, a second potential, PET-OMat, has 0.36 eV."]}, "run_times": {"this_calculation": ["The learned potential PET-MAD, relaxations and nudged elastic bands for an interstitial's hops, then single points of the smaller cell in PET-OMat (49 atoms, at least 6 paths, minima and saddles relaxed again with 193 atoms): 2.8 min on 16 vCPUs (AMD EPYC)."]}}